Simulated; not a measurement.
{"material": "amorphous Si₅₃Al₄₇ oxynitride with 22% N", "family": "silicate glasses and oxynitrides", "design": {"base": "Si", "second": "Al", "second_percent": 47, "third": null, "third_percent": 0, "fourth": null, "fourth_percent": 0, "nitrogen": 22}, "nominal_atomic_percent": {"Al": 18.15, "N": 13.51, "O": 47.89, "Si": 20.46}, "method": "One cell of this glass, which learned potentials quenched from the melt and DFT then relaxed. One cell's values scatter about the glass's. Springs kept the hot anions from pairing. So fast a quench leaves more disorder than a real glass has, and the composition may really crystallise or unmix. VASP then calculated the cells in r²SCAN+rVV10 at one k-point, without spin. A cell counts as relaxed if no force is over 0.15 eV/Å. A learned potential proposes how the ions follow a strain or a field, and directions in which it slides are pinned. That can leave one cell's modulus a fifth too high. The moduli are Voigt's averages, an upper bound. Neighbours are counted within 1.32 times the cation's usual distance to its three nearest anions, and their means are over the cations. The mean bond length averages each kind of bond's median. The formation energy is from the elements' crystals and molecules, whose runs had their own cutoff and k-meshes, with no correction. The electrons' responses are plain r²SCAN's. The spectrum is of independent electrons on a finer mesh, with the empty bands raised by HSE06's shift. Tauc's line is fitted where α is 30,000 to 200,000 per cm, and no gap is given where it ends well below the cells' lowest transitions. The index is at 633 nm, from ε∞ in a finite field, with that spectrum's dispersion.", "check_against_measurements": {"summary": "Against measurements on dense films and bulk glasses of oxides and oxynitrides, this method's mean error, and its root-mean-square error in a change, were: density 1% low and 5% (45 cases); Young's modulus 18% low and 21% (29 cases); index 1% high and 3% (34 cases); dielectric constant κ 3% low and 37% (76 cases); Tauc gap 13% low and 23% (31 cases, and 1 with no value). Over amorphous materials of all sorts, they were 1% high and 2% for 50 bond lengths, and 1% high and 13% for 53 coordination numbers. No formation energy or thermal conductivity was compared.", "properties": {"density": {"bar": "met", "least_change_taken_as_resolved": "12%"}, "Young's modulus": {"bar": "missed, with an error in a change of 21% (23% among films), against a bar of 11% and 64% for predicting no change", "least_change_taken_as_resolved": "26%"}, "refractive index": {"bar": "missed, with an error in a change of 4.1% among films, against a bar of 3.5% and 19% for predicting no change", "least_change_taken_as_resolved": "7%"}, "dielectric constant κ": {"bar": "missed, with an error in a change of 37% (45% among films), against a bar of 15% and 90% for predicting no change", "least_change_taken_as_resolved": "57%"}, "Tauc gap": {"bar": "missed, with an error in a change of 23%, against a bar of 9% and 39% for predicting no change", "least_change_taken_as_resolved": "26%"}, "mean bond length": {"bar": "missed, with an error in a change of 2.7% among films, against a bar of 2% and 22% for predicting no change", "least_change_taken_as_resolved": "4%"}, "mean coordination number": {"bar": "missed, with an error in a change of 13% (15% among films), against a bar of 10% and 69% for predicting no change", "least_change_taken_as_resolved": "17%"}}}, "atoms_in_the_cell": {"Al": 19, "N": 13, "O": 49, "Si": 20}, "density_g_per_cm3": 2.795, "youngs_modulus_gpa": 131.014, "mean_coordination": 4.103, "mean_bond_length_angstrom": 1.744, "formation_energy_ev_per_atom": -2.594, "static_dielectric_constant": 6.742, "refractive_index": 1.684, "tauc_gap_ev": 5.398, "bulk_modulus_gpa": 89.087, "shear_modulus_gpa": 52.201, "electronic_dielectric_constant": 2.787, "hse06_gap_between_levels_at_gamma_ev": 4.177, "failures": [], "structure_from_the_learned_potential": {"cubic_cell_side_angstrom": 10.674, "positions_angstrom": {"Al": [[8.869, 5.407, 5.124], [10.16, 9.949, 1.061], [3.405, 1.436, 6.839], [4.413, 4.742, 2.344], [3.264, 2.232, 3.845], [0.589, 1.945, 10.188], [3.7, 7.736, 5.721], [2.209, 9.8, 10.234], [2.557, 5.994, 4.017], [9.037, 0.641, 8.902], [1.201, 10.017, 6.22], [4.715, 8.675, 0.969], [4.503, 4.314, 5.569], [2.674, 4.207, 8.159], [0.419, 7.05, 5.452], [8.614, 4.295, 1.6], [5.353, 7.113, 8.798], [8.731, 8.394, 3.995], [6.583, 5.834, 0.203]], "N": [[9.654, 6.861, 4.136], [0.632, 3.657, 6.598], [1.614, 0.988, 6.924], [4.42, 0.32, 8.051], [5.835, 2.86, 8.824], [2.949, 1.474, 2.233], [0.227, 0.611, 2.191], [1.77, 5.882, 7.851], [0.901, 5.28, 4.398], [1.398, 2.572, 3.942], [2.482, 8.725, 8.847], [9.373, 3.709, 4.678], [4.674, 7.966, 7.44]], "O": [[4.362, 3.66, 3.866], [3.74, 4.412, 9.486], [3.821, 5.887, 5.309], [1.126, 9.008, 0.696], [5.632, 9.502, 2.136], [10.116, 2.074, 8.585], [0.899, 7.136, 2.367], [6.325, 10.428, 4.477], [10.323, 4.808, 8.978], [8.053, 4.367, 7.969], [6.096, 5.531, 9.011], [9.084, 8.768, 0.187], [8.472, 8.284, 8.19], [6.806, 2.355, 4.478], [8.157, 4.089, 10.585], [1.949, 6.632, 10.505], [7.253, 5.538, 4.49], [3.332, 7.917, 1.617], [9.927, 5.975, 6.559], [5.284, 6.171, 2.776], [7.067, 7.962, 3.486], [3.499, 3.315, 6.776], [9.075, 1.092, 4.253], [0.815, 2.844, 0.985], [4.299, 1.378, 5.168], [8.158, 2.877, 2.399], [4.487, 2.055, 0.15], [0.159, 8.478, 6.598], [4.658, 8.399, 4.445], [8.422, 8.885, 5.616], [5.613, 7.466, 10.536], [2.056, 7.506, 4.913], [9.342, 9.527, 2.824], [7.28, 0.563, 9.063], [5.391, 4.437, 0.722], [6.46, 1.289, 6.723], [2.824, 5.315, 2.434], [2.925, 9.43, 6.33], [10.093, 5.047, 1.945], [8.359, 6.397, 9.887], [10.076, 0.465, 10.349], [3.87, 10.131, 0.299], [9.59, 10.493, 7.466], [7.521, 5.822, 1.781], [2.068, 0.864, 10.394], [0.455, 10.149, 4.687], [1.661, 2.888, 8.839], [0.021, 7.53, 9.13], [5.912, 4.485, 6.528]], "Si": [[4.844, 3.447, 10.117], [6.433, 4.207, 7.976], [8.78, 4.865, 9.331], [6.004, 1.157, 5.188], [6.787, 6.329, 3.202], [1.865, 7.546, 1.17], [3.734, 9.369, 7.786], [9.265, 9.021, 6.948], [0.433, 3.666, 4.83], [1.612, 7.19, 9.003], [8.366, 2.525, 3.956], [1.226, 1.949, 2.298], [0.749, 2.257, 7.571], [3.423, 1.019, 0.722], [0.285, 5.091, 7.489], [10.185, 0.111, 3.589], [9.189, 7.839, 9.592], [0.005, 5.985, 3.067], [5.792, 9.136, 3.67], [5.986, 1.141, 8.285]]}}, "structure_relaxed_by_dft": {"cubic_cell_side_angstrom": 10.663, "positions_angstrom": {"Al": [[8.845, 5.406, 5.129], [10.149, 9.934, 1.062], [3.394, 1.435, 6.839], [4.411, 4.743, 2.337], [3.262, 2.227, 3.839], [0.591, 1.943, 10.172], [3.704, 7.737, 5.708], [2.208, 9.788, 10.218], [2.551, 6.005, 4.004], [9.015, 0.65, 8.918], [1.211, 9.999, 6.21], [4.731, 8.664, 0.957], [4.487, 4.314, 5.56], [2.68, 4.2, 8.171], [0.416, 7.048, 5.447], [8.606, 4.284, 1.592], [5.415, 7.143, 8.761], [8.715, 8.394, 3.999], [6.579, 5.828, 0.197]], "N": [[9.632, 6.854, 4.131], [0.619, 3.651, 6.586], [1.604, 0.979, 6.925], [4.41, 0.322, 8.044], [5.832, 2.859, 8.814], [2.942, 1.471, 2.23], [0.234, 0.598, 2.194], [1.772, 5.866, 7.848], [0.897, 5.282, 4.393], [1.397, 2.572, 3.936], [2.486, 8.703, 8.833], [9.359, 3.712, 4.67], [4.702, 7.976, 7.404]], "O": [[4.357, 3.659, 3.856], [3.729, 4.383, 9.51], [3.816, 5.89, 5.293], [1.122, 8.993, 0.69], [5.644, 9.507, 2.119], [10.091, 2.076, 8.58], [0.911, 7.137, 2.384], [6.322, 10.423, 4.472], [10.31, 4.802, 8.969], [8.045, 4.358, 7.948], [6.083, 5.527, 8.992], [9.066, 8.75, 0.198], [8.448, 8.25, 8.184], [6.8, 2.363, 4.477], [8.137, 4.073, 10.572], [1.937, 6.611, 10.501], [7.234, 5.542, 4.492], [3.343, 7.915, 1.604], [9.916, 5.972, 6.549], [5.274, 6.182, 2.761], [7.056, 7.958, 3.483], [3.493, 3.313, 6.775], [9.066, 1.09, 4.253], [0.797, 2.842, 0.987], [4.294, 1.379, 5.166], [8.162, 2.862, 2.391], [4.507, 2.031, 0.157], [0.151, 8.472, 6.599], [4.64, 8.399, 4.415], [8.398, 8.879, 5.619], [5.628, 7.462, 10.515], [2.05, 7.505, 4.916], [9.323, 9.514, 2.817], [7.263, 0.556, 9.072], [5.4, 4.427, 0.736], [6.457, 1.287, 6.722], [2.822, 5.321, 2.424], [2.926, 9.422, 6.322], [10.077, 5.059, 1.929], [8.347, 6.38, 9.882], [10.073, 0.463, 10.342], [3.872, 10.112, 0.288], [9.556, 10.478, 7.488], [7.517, 5.811, 1.78], [2.069, 0.866, 10.386], [0.442, 10.122, 4.69], [1.648, 2.884, 8.83], [0.02, 7.52, 9.119], [5.903, 4.481, 6.508]], "Si": [[4.853, 3.431, 10.121], [6.423, 4.202, 7.957], [8.767, 4.845, 9.318], [5.998, 1.164, 5.187], [6.777, 6.328, 3.196], [1.871, 7.533, 1.174], [3.744, 9.355, 7.775], [9.244, 9.011, 6.952], [0.43, 3.669, 4.822], [1.616, 7.176, 8.996], [8.359, 2.524, 3.954], [1.224, 1.944, 2.294], [0.735, 2.254, 7.558], [3.428, 1.008, 0.724], [0.286, 5.085, 7.481], [10.172, 0.106, 3.585], [9.177, 7.819, 9.589], [10.661, 5.985, 3.061], [5.788, 9.133, 3.655], [5.973, 1.14, 8.286]]}}, "run_times": ["melt and quench on the learned potential PET-MAD-S 1.6 (with VASP's single points, to correct its pressure), 6 runs (101 atoms): 5,121 to 6,447 s each on 4 vCPUs (AMD EPYC, Intel Xeon).", "r²SCAN+rVV10 relaxation in VASP, 6 runs (101 atoms): 286 to 948 s each on 16 vCPUs (AMD EPYC, Intel Xeon).", "r²SCAN response to a field in VASP, 4 runs (101 atoms): 826 to 967 s each on 16 vCPUs (AMD EPYC).", "r²SCAN+rVV10 force constants in VASP, 4 runs (101 atoms): 398 to 612 s each on 16 vCPUs (AMD EPYC, Intel Xeon).", "r²SCAN+rVV10 elastic constants in VASP, 5 runs (101 atoms): 545 to 717 s each on 16 vCPUs (AMD EPYC, Intel Xeon).", "HSE06 levels in VASP, 4 runs (101 atoms): 97 to 167 s each on 16 vCPUs (AMD EPYC).", "r²SCAN optical spectrum in VASP, 4 runs (101 atoms): 378 to 515 s each on 16 vCPUs (AMD EPYC, Intel Xeon).", "r²SCAN+rVV10 elastic constants in VASP, with no result: 578 s on 16 vCPUs (AMD EPYC)."]}